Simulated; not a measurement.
{"step": "a step that breaks Si114–N248 and O254–H256 and forms Si114–O254 and N224–H256, which the search gave in place of Si–N + H₂O → Si–OH + H–N", "site": "one of the stack's own Si–N bonds", "place": "1.8 Å into the amorphous Si₃N₄ from interface 1, Si(001) under Si₃N₄", "stack": "Si₃N₄ on Si(001)", "model": "The clean cell has 253 atoms and is 11.5 × 11.5 Å in the plane. It repeats 19 Å of Si and 10 Å of amorphous Si₃N₄, with no vacuum. In the plane the Si has r²SCAN's lattice constant (a = 5.444 Å). The film is one small network of about 2.9 g/cm³, which stands in for the glass. 12% of its atoms are H, which its band edges and permittivity leave out. The channel's atoms with one, two and three bonds to N number 1, 6 and 2 at interface 1, and 2, 5 and 3 at interface 2. The cell has one twofold N atom and one fourfold N atom. The cell is one of 48 networks that were annealed by switching bonds under a model of springs, with 18 H atoms on chosen sorts of site. The learned potential PET-MAD relaxed the lowest, and r²SCAN chose among eight for a low energy, a clean gap, a small field in the channel and a usual density. The cell was aged until 47 anneals and pushes with PET-MAD proposed nothing that r²SCAN put 0.01 eV lower. r²SCAN then relaxed its atoms and its period. A real interface has many local structures, and this is only one.", "method": "Plane-wave PAW DFT in our DFT code, with waves that fade out about a cutoff of 510 eV and end at 561, the one k-point (¼, ¼, ¼) and 0.01 eV of Gaussian smearing. A model of springs sketched routes for this step, with its possible partners and the sides from which they meet. PET-MAD and another learned potential followed those, and proposed 2 routes. The meta-GGA r²SCAN took a single point at each one's top, and relaxed the ends of each, with all atoms free in a fixed lattice. It ran a climbing-image nudged elastic band of five inner images on 1 of them. The screened hybrid HSE06 then relaxed that route's ends and band again. The values in the double range-separated hybrid HISS are single points on HSE06's structures. The values in r²SCAN+rVV10 and the GGA RPBE are single points on r²SCAN's structures. The periodic images of each stage's fitted dipole are removed by this study's own model of layered dielectrics. Every functional's start, top and end were solved with a search for lower electronic states. This is one step at one site of one model, and another mechanism can be lower. The energies have no vibrations, tunnelling or temperature.", "known_errors": "Against 10 measured activation energies of H₂'s reaction with dangling bonds and of the H's loss, with zero-point terms, HSE06 was 0.35 eV off on average (16% of their size). That missed our marks, but beat predicting no change between like cases. The others' mean misses were: HISS 0.36 eV (17%), r²SCAN 0.39 eV (18%). At the Si and Ge of a channel, its barriers counted from H₂ in the gas were on average 0.33 eV too low (21%), and its energies to free an H atom 0.48 eV too high (18%). Some of the measured barriers count from H₂ dissolved in the oxide, which could move that first error by 0.1 eV (6%) either way. Those are all in Si, SiGe, SiC or SiO₂, and no other material's, passivant's or step's energy was checked. In 162 cases drawn at random, a wider search from another seed found a top over 0.1 eV lower in r²SCAN for 11, by up to 1.05 eV (65% of its barrier). In 124 cases, VASP's r²SCAN barrier on the same structures differed by 0.01 eV on average (0.9%).", "notes": ["The path was begun for the named step, so a more direct one between these ends can be much lower.", "In HSE06 and r²SCAN the step between the relaxed ends differs from its name, as Si114–N248 also breaks, Si163–N224 is bonded at both ends, Si114–O254 also forms and Si163–O254 is parted at both ends.", "In HSE06 and r²SCAN no part of the molecule ends on the bond's own Si163.", "In HSE06 the path passes a well of at least 0.24 eV, so it is more than one step, and only one of its tops was climbed."], "conventions": "The reaction energy is the end's less the start's. Each is this route's own local minimum, with the reactants or the products side by side, and their lowest form can lie well under it. Atoms keep their numbers in the clean stack, but for added ones and the site's own H, which follow those, and z runs across the layers. Each near atom is given in one periodic image, so a bond may cross the cell's edge. An IAO charge is an atom's charge in our DFT code's intrinsic atomic orbitals.", "bonds_in_HSE06": {"broken": ["Si114–N248", "O254–H256"], "formed": ["Si114–O254", "N224–H256"]}, "barrier_eV": {"HSE06": 1.28, "HISS": 1.4, "r²SCAN": 1.28, "r²SCAN+rVV10": 1.29, "RPBE": 1.14}, "reverse_barrier_eV": {"HSE06": 1.52, "HISS": 1.72, "r²SCAN": 1.5, "r²SCAN+rVV10": 1.46, "RPBE": 1.26}, "reaction_energy_eV": {"HSE06": -0.24, "HISS": -0.32, "r²SCAN": -0.22, "r²SCAN+rVV10": -0.17, "RPBE": -0.12}, "eV over the neutral site alone and H₂O in the gas": {"start": {"HSE06": 0.46, "HISS": 0.4, "r²SCAN": 0.21, "r²SCAN+rVV10": -0.04, "RPBE": 0.96}, "top": {"HSE06": 1.73, "HISS": 1.8, "r²SCAN": 1.5, "r²SCAN+rVV10": 1.26, "RPBE": 2.09}, "end": {"HSE06": 0.21, "HISS": 0.08, "r²SCAN": -0.01, "r²SCAN+rVV10": -0.2, "RPBE": 0.83}}, "agreement_of_the_functionals": {"spread_of_the_barrier": "0.26 eV, or 20% of HSE06's barrier", "all_give_the_reaction_energy_one_sign": true}, "paths": {"HSE06": {"distance_along_it_angstrom": [0.0, 1.99, 3.98, 5.25, 7.16, 8.49, 9.99], "uncorrected_energy_eV": [0.0, 0.52, 0.29, 0.33, 1.29, 0.55, -0.22], "lengths_angstrom": {"Si114–N248": [1.84, 1.86, 1.86, 1.89, 1.95, 2.87, 3.5], "Si114–O254": [3.83, 3.28, 3.71, 3.35, 2.15, 1.71, 1.64], "Si163–O254": [4.13, 3.33, 2.87, 3.06, 2.78, 2.77, 2.82], "N224–H256": [1.98, 1.58, 1.33, 1.05, 1.06, 1.02, 1.02], "O254–H256": [0.97, 0.98, 1.09, 1.53, 1.56, 2.12, 2.43]}}, "r²SCAN": {"distance_along_it_angstrom": [0.0, 2.0, 3.09, 4.04, 5.36, 7.19, 9.88], "uncorrected_energy_eV": [0.0, 0.53, 0.46, 0.33, 0.35, 1.3, -0.21], "lengths_angstrom": {"Si114–N248": [1.85, 1.86, 1.87, 1.87, 1.9, 1.98, 3.49], "Si114–O254": [3.84, 3.29, 3.44, 3.68, 3.31, 2.14, 1.65], "Si163–O254": [4.13, 3.32, 3.01, 2.88, 3.08, 2.78, 2.81], "N224–H256": [1.98, 1.57, 1.45, 1.31, 1.06, 1.06, 1.02], "O254–H256": [0.97, 0.99, 1.03, 1.11, 1.52, 1.58, 2.42]}}}, "hydrogen's_vibrations_in_r²SCAN": {"moving_atoms_with_all_others_held": ["H256"], "harmonic_modes_per_cm": {"start": [616, 1221, 3482], "top": [906, 1240, 2689], "end": [899, 1121, 3284]}, "note": "The top's unstable mode needs atoms that are held here, so it isn't among these, and the top's zero-point term keeps a mode too many.", "zero_point_energy_to_add_eV": {"barrier": {"H": -0.03, "D": -0.021}, "reverse_barrier": {"H": -0.029, "D": -0.021}, "reaction_energy": {"H": -0.001, "D": -0.001}}}, "rates": {"about": "Estimates as (kT/h) exp(−barrier/kT), with any zero-point term above, and with no entropy or tunnelling. They are for atoms that already lie as at that end, so the supply of a reactant isn't in them. A barrier under 0.15 eV has none, nor has a path with no top between its ends, or an end that is held or that lies over a dip. The isotope ratio is from the harmonic partition functions of the modes above. An error of 0.1 eV is a factor of 18 at 125 °C, and of 6 at 400 °C.", "forward at 125 °C": {"log10_per_second": {"HSE06": -2.9, "HISS": -4.4, "r²SCAN": -2.9, "r²SCAN+rVV10": -3.0, "RPBE": -1.1}, "spread_in_decades": 3.3, "rate_over_that_with_D_for_every_moving_H": 1.4}, "forward at 400 °C": {"log10_per_second": {"HSE06": 3.8, "HISS": 2.9, "r²SCAN": 3.8, "r²SCAN+rVV10": 3.7, "RPBE": 4.8}, "spread_in_decades": 1.9, "rate_over_that_with_D_for_every_moving_H": 1.2}, "reverse at 125 °C": {"log10_per_second": {"HSE06": -6.0, "HISS": -8.5, "r²SCAN": -5.7, "r²SCAN+rVV10": -5.2, "RPBE": -2.7}, "spread_in_decades": 5.8, "rate_over_that_with_D_for_every_moving_H": 1.3}, "reverse at 400 °C": {"log10_per_second": {"HSE06": 2.0, "HISS": 0.5, "r²SCAN": 2.1, "r²SCAN+rVV10": 2.4, "RPBE": 3.9}, "spread_in_decades": 3.4, "rate_over_that_with_D_for_every_moving_H": 1.2}}, "electrons_in_HSE06": {"gap of Si, eV": 1.13, "start": {"iao_charges": {"O254": -0.76, "H255": 0.35, "H256": 0.37, "Si163": 1.45, "N224": -1.13}}, "top": {"iao_charges": {"O254": -0.83, "H255": 0.35, "H256": 0.33, "Si163": 1.46, "N224": -0.98}}, "end": {"iao_charges": {"O254": -0.87, "H255": 0.34, "H256": 0.33, "Si163": 1.47, "N224": -0.94}}}, "ends_in_HSE06": {"start": [{"atom": "O254", "bonds_angstrom": {"H255": 0.967, "H256": 0.968}, "bond_angles_degrees": [102.9]}, {"atom": "H255", "bonds_angstrom": {"O254": 0.967}}, {"atom": "H256", "bonds_angstrom": {"O254": 0.968}}, {"atom": "Si163", "bonds_angstrom": {"N224": 1.706, "N143": 1.726, "N245": 1.742, "N222": 1.78}, "bond_angles_degrees": [102.3, 104.8, 109.7, 110.0, 114.6, 115.9]}, {"atom": "N224", "bonds_angstrom": {"Si163": 1.706, "Si191": 1.741, "Si192": 1.747}, "bond_angles_degrees": [91.0, 110.4, 138.9]}], "end": [{"atom": "O254", "bonds_angstrom": {"H255": 1.024, "Si114": 1.642}, "bond_angles_degrees": [112.8]}, {"atom": "H255", "bonds_angstrom": {"O254": 1.024}}, {"atom": "H256", "bonds_angstrom": {"N224": 1.021}}, {"atom": "Si163", "bonds_angstrom": {"N143": 1.724, "N245": 1.736, "N222": 1.763, "N224": 1.783}, "bond_angles_degrees": [99.7, 105.3, 109.9, 113.3, 114.0, 114.7]}, {"atom": "N224", "bonds_angstrom": {"H256": 1.021, "Si163": 1.783, "Si192": 1.867, "Si191": 1.872}, "bond_angles_degrees": [87.0, 103.0, 109.5, 109.8, 112.6, 132.1]}]}, "near_atoms_in_HSE06_angstrom": {"start": {"H256": [-0.25, -0.99, -0.58], "N224": [0.75, 0.26, 0.58], "O254": [-0.36, -1.92, -0.85], "H255": [-1.16, -2.18, -0.38], "Si163": [1.02, 1.86, 0.08], "Si191": [2.1, -0.75, 0.13], "Si192": [0.55, -0.64, 2.07], "N206": [-1.18, -0.86, 2.25], "N248": [2.0, -0.88, -1.64], "N245": [-0.34, 2.66, -0.67], "N230": [-1.27, 1.93, 1.7], "N242": [1.68, -1.85, 1.44], "Si114": [1.84, 0.77, -2.45], "Si181": [-1.89, 2.46, 0.16], "N222": [2.3, 1.9, -1.16], "N219": [-2.84, -0.8, -1.65], "N143": [1.42, 2.65, 1.56], "N208": [3.47, 0.2, 0.53], "Si171": [-1.7, -2.51, 2.14], "N229": [-2.75, -2.45, 0.67], "Si186": [-3.63, -1.08, -0.07], "H142": [-0.32, -3.72, 0.8], "Si166": [-0.08, 3.26, 2.1], "Si113": [1.65, -2.28, -2.69], "Si105": [-0.37, 1.34, -3.52], "N141": [-0.35, -3.57, 1.81], "Si161": [3.87, 1.64, -0.42], "Si112": [-2.39, -2.2, -2.72], "H144": [2.17, 3.33, 1.5], "Si183": [-0.19, 4.39, -0.7], "Si104": [-0.36, -2.17, -3.97], "N225": [-2.31, -3.76, -1.87], "H128": [2.0, 4.22, -1.31], "Si184": [-3.14, -3.86, -0.33]}, "top, those over 0.1 Å from the start": {"H256": [0.0, 0.0, 0.0], "O254": [-0.31, 0.14, -1.52], "H255": [-0.36, -0.8, -1.7], "Si192": [0.57, -0.7, 2.17], "N248": [2.0, -0.99, -1.57], "Si114": [1.56, 0.73, -2.39], "Si105": [-0.43, 1.5, -3.67]}, "end, those over 0.1 Å from the start": {"H256": [-0.08, -0.3, 0.02], "N224": [0.72, 0.08, 0.52], "O254": [0.74, 0.11, -2.24], "H255": [1.35, -0.58, -1.8], "Si163": [1.0, 1.77, 0.03], "Si191": [2.21, -1.01, 0.25], "Si192": [0.56, -0.71, 2.2], "N248": [2.22, -1.64, -1.24], "N245": [-0.4, 2.55, -0.65], "N242": [1.71, -1.89, 1.65], "Si114": [1.55, 1.45, -2.73], "N219": [-2.68, -0.75, -1.64], "N143": [1.37, 2.47, 1.56], "N208": [3.35, 0.24, 0.59], "Si113": [1.79, -2.57, -2.57], "Si105": [-0.55, 1.74, -3.79], "H144": [2.19, 3.07, 1.53], "Si183": [-0.21, 4.29, -0.73], "Si104": [-0.24, -2.1, -3.89], "H128": [1.97, 4.01, -1.34]}}, "run_times": ["r²SCAN relaxation in our DFT code (253 atoms): 48 s on 16 vCPUs (AMD EPYC).", "r²SCAN single point with a search for lower states in our DFT code, 4 runs (253 to 256 atoms): 81 to 200 s each on 16 vCPUs (AMD EPYC, Intel Xeon).", "sketches of the reaction's routes from a model of springs: 5 s on 2 vCPUs (AMD EPYC).", "searches for saddles and their ends with a learned potential, and not DFT (256 atoms): 69 s on one shared H100.", "r²SCAN single point in our DFT code, 2 runs (256 atoms): 34 to 79 s each on 16 vCPUs (AMD EPYC, Intel Xeon).", "r²SCAN relaxation of a reaction's end in our DFT code, 4 runs (256 atoms): 219 to 332 s each on 16 vCPUs (AMD EPYC 9755, Intel Xeon).", "search of the reaction's routes with the learned potential PET-MAD (256 atoms): 1,421 s on 16 vCPUs (AMD EPYC).", "r²SCAN elastic band in our DFT code (256 atoms): 1,263 s on 16 vCPUs (AMD EPYC).", "HSE06 relaxation in our DFT code (253 atoms): 280 s on 16 vCPUs (AMD EPYC).", "HSE06 single point with a search for lower states in our DFT code, 4 runs (253 to 256 atoms): 389 to 1,451 s each on 32 vCPUs (AMD EPYC, Intel Xeon).", "HSE06 relaxation of a reaction's end in our DFT code, 2 runs (256 atoms): 217 to 328 s each on 16 vCPUs (AMD EPYC, Intel Xeon).", "HSE06 elastic band in our DFT code (256 atoms): 2,110 s on 32 vCPUs (AMD EPYC).", "HISS single point with a search for lower states in our DFT code, 4 runs (253 to 256 atoms): 376 to 1,259 s each on 32 vCPUs (AMD EPYC, Intel Xeon).", "RPBE single point with a search for lower states in our DFT code, 4 runs (253 to 256 atoms): 70 to 131 s each on 16 vCPUs (AMD EPYC, AMD EPYC 9755, Intel Xeon).", "r²SCAN+rVV10 single point with a search for lower states in our DFT code, 4 runs (253 to 256 atoms): 91 to 303 s each on 16 vCPUs (AMD EPYC, Intel Xeon, Intel Xeon 6975P-C).", "r²SCAN displacements of hydrogen in our DFT code, 3 runs (256 atoms): 150 to 426 s each on 16 vCPUs (AMD EPYC, Intel Xeon)."]}